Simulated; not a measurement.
{"material": "4 layers of MoSe₂, stacked as AbA BcB AbA BcB", "series": ["4 layers of MoSe₂: the stacking changes", "MoSe₂ in alternating (ABA) stacking: the number of layers changes"], "method": "Plane-wave PAW DFT in VASP, with static nuclei and a dipole correction, for a free-standing stack. It's relaxed in r²SCAN+rVV10 at 380 eV and 12×12 k-points, and again in each of rev-vdW-DF2, optB86b-vdW and LDA, on that method's own lattice. The lattice is the lone layer's. HSE06-D3(BJ) gives single points on the r²SCAN+rVV10 structures, at 350 eV and 6×6 k-points. Levels are generalised Kohn–Sham ones, on the mesh and the lines of symmetry, or for HSE06 on its mesh and at the main method's edges and valleys. Spin–orbit coupling is left out unless it's named, and starts with spin were tried in r²SCAN+rVV10. Each layer's type of structure is assumed, and it may never have been made in that form. The stacking is chosen, and keeps its threefold symmetry. It needn't be the lowest. The FFT grids are set by hand, so that compared runs share them, and VASP warns wherever one is under its accurate size.", "definitions": "A stacking's letters are its planes' sites from the bottom, with capitals for the anions and a space between layers. Two layers are parallel if the sites run the same way from the first plane of each to its second. The binding energy is against the layers alone on the same lattice, per area of one interface, and a spacing is between the facing planes of atoms. The potential's step is the electrostatic potential in the vacuum above less that below, and so is positive where the dipole points up. An electron's vacuum level is that much higher below than above. The polarisation is the dipole per area, which is ε₀ times the step. The moved electrons are those that cross the middle of a gap as the layers are put together.", "known_errors": ["Against measurements, r²SCAN+rVV10's mean absolute error, as a share of their mean, is 16% for the steps of BN's and four dichalcogenides' parallel stacks of 2 to 6 layers (chiefly Wang et al., arXiv:2108.07659, and Cao et al., arXiv:2407.20303; 14 values, mostly too low; 18% in changes between like cases, with 13 of 16 the right way; mark met); 0.3% for hexagonal layers' lattice constants, against their bulk crystals' (11 values, mostly too high; 2.2% in changes between like cases, with 53 of 53 the right way; mark met); 1.6% for the distances between layers' middles, against their bulk crystals' (13 values, mostly too high; 3.4% in changes between like cases, with 67 of 67 the right way; mark met). The marks are our own, and were set beforehand.", "r²SCAN+rVV10's steps are 10% off measured ones in bilayers and 20% in thicker stacks, for BN and dichalcogenides. It puts MoS₂'s above those of WS₂, MoSe₂ and WSe₂, where the one study of all four puts it lowest.", "The LDA has no long-range dispersion. Its binding energies in an early sample of bilayers differ from r²SCAN+rVV10's by 34% (144 cases, mostly below, and 50% at worst).", "Band edges and gaps weren't checked against measurements. These methods' gaps, HSE06's included, are usually under a free layer's quasiparticle gap."], "layers": [{"layer": "MoSe₂", "structure": "trigonal prismatic (H)", "r²SCAN+rVV10": {"own_lattice_constant_A": 3.302, "strain_percent": 0.0, "size_of_its_own_step_V": 0.0}}], "each_layer_against_the_one_below": ["parallel", "parallel", "parallel"], "lattice_constant_A": {"r²SCAN+rVV10": 3.302, "rev-vdW-DF2": 3.294, "optB86b-vdW": 3.291, "LDA": 3.244}, "binding_energy_meV_per_A2": {"r²SCAN+rVV10": 21.69, "LDA": 12.89}, "spacings_from_the_bottom_A": {"r²SCAN+rVV10": [3.251, 3.245, 3.254], "rev-vdW-DF2": [3.153, 3.156, 3.156], "optB86b-vdW": [3.166, 3.169, 3.169], "LDA": [3.04, 3.047, 3.042]}, "potential's_step_mV": {"r²SCAN+rVV10": -48.3, "rev-vdW-DF2": -54.9, "optB86b-vdW": -52.4, "LDA": -70.2, "HSE06-D3(BJ)": -46.6}, "methods_agree_on_its_sign": "yes", "polarisation_pC_per_m": {"r²SCAN+rVV10": -0.428, "rev-vdW-DF2": -0.486, "optB86b-vdW": -0.464, "LDA": -0.622, "HSE06-D3(BJ)": -0.413}, "rise_of_the_mean_potential_at_the_atoms_from_each_layer_to_the_next_mV": {"r²SCAN+rVV10": [-38.5, 46.0, -53.9], "rev-vdW-DF2": [-40.8, 49.8, -61.4], "rev-vdW-DF2 with spin–orbit coupling": [-40.9, 49.7, -61.1], "optB86b-vdW": [-39.5, 47.5, -58.0], "LDA": [-49.7, 61.7, -78.3], "HSE06": [-37.1, 44.9, -52.8]}, "electrons_moved_up_across_each_gap_1e12_per_cm2": {"r²SCAN+rVV10": [1.42, -1.54, 1.57]}, "gap_eV": {"r²SCAN+rVV10": 1.134, "rev-vdW-DF2": 0.946, "rev-vdW-DF2 with spin–orbit coupling": 0.923, "optB86b-vdW": 0.971, "LDA": 0.859, "HSE06": 1.552}, "valence_and_conduction_edges_against_the_vacuum_above_eV": {"r²SCAN+rVV10": [-5.266, -4.132], "rev-vdW-DF2": [-5.262, -4.316], "rev-vdW-DF2 with spin–orbit coupling": [-5.245, -4.322], "optB86b-vdW": [-5.227, -4.255], "LDA": [-5.222, -4.362], "HSE06": [-5.465, -3.913]}, "their_places": {"r²SCAN+rVV10": ["Γ, with 10%, 44%, 37% and 9% on the layers from the bottom", "0.56 of the way from Γ to K, with 15%, 31%, 41% and 14% on the layers from the bottom"], "rev-vdW-DF2 with spin–orbit coupling": ["Γ, with 11%, 45%, 36% and 8% on the layers from the bottom", "0.56 of the way from Γ to K, with 15%, 30%, 41% and 14% on the layers from the bottom"], "HSE06": ["Γ, with 10%, 44%, 37% and 9% on the layers from the bottom", "0.56 of the way from Γ to K, with 15%, 31%, 40% and 14% on the layers from the bottom"]}, "r²SCAN+rVV10_structure": {"cell_A": [[2.8598, -1.6511, 0.0], [2.8598, 1.6511, 0.0], [0.0, 0.0, 37.0]], "fractional_positions": {"Se": "0.0000 0.0000 0.1887; 0.0000 0.0000 0.2785; 0.3333 0.3333 0.3663; 0.3333 0.3333 0.4561; 0.0000 0.0000 0.5438; 0.0000 0.0000 0.6336; 0.3333 0.3333 0.7216; 0.3333 0.3333 0.8114", "Mo": "0.3333 0.3333 0.2336; 0.6667 0.6667 0.4112; 0.3333 0.3333 0.5887; 0.6667 0.6667 0.7665"}}, "run_times": ["r²SCAN+rVV10 relaxation in VASP, 3 runs (3 atoms): 43 to 107 s each on 8 vCPUs (AMD EPYC).", "r²SCAN+rVV10 relaxation in VASP (12 atoms): 562 s on 16 vCPUs (AMD EPYC).", "r²SCAN+rVV10 single point and bands in VASP (12 atoms): 182 s on 32 vCPUs (AMD EPYC).", "rev-vdW-DF2 relaxation in VASP, 3 runs (3 to 12 atoms): 55 to 559 s each on 8 vCPUs (AMD EPYC).", "rev-vdW-DF2 single point and bands in VASP (12 atoms): 162 s on 16 vCPUs (AMD EPYC).", "rev-vdW-DF2 single point and bands with spin–orbit coupling in VASP (12 atoms): 542 s on 32 vCPUs (Intel Xeon).", "optB86b-vdW relaxation in VASP, 3 runs (3 to 12 atoms): 57 to 497 s each on 8 vCPUs (AMD EPYC).", "optB86b-vdW single point and bands in VASP (12 atoms): 126 s on 16 vCPUs (Intel Xeon).", "LDA relaxation in VASP, 3 runs (3 to 12 atoms): 30 to 621 s each on 8 vCPUs (AMD EPYC).", "LDA single point and bands in VASP (12 atoms): 142 s on 16 vCPUs (AMD EPYC).", "r²SCAN+rVV10 single points with spin in VASP (12 atoms): 819 s on 16 vCPUs (Intel Xeon).", "r²SCAN+rVV10 single points of the layers, together and alone, in VASP (12 atoms): 420 s on 16 vCPUs (AMD EPYC).", "HSE06-D3(BJ) single point in VASP (12 atoms): 1,308 s on 32 vCPUs (AMD EPYC)."]}